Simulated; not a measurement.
{"material": "amorphous GeO₂", "defect": "Cu in place of Ge", "method": "These results are calculated by density functional theory, in the hybrid HSE06 unless a key names another functional. The film is modelled by 6 periodic cells, with no surface, which were chosen from 11 for a low energy and a wide gap. First the learned potential PET-MAD-S 1.6 quenched them from the melt at about 60 K/ps, with springs to keep hot anions from pairing. r²SCAN then aged each by keeping whichever of over 100 local disturbances lowered it, and r²SCAN+rVV10 relaxed it to zero stress. Plain r²SCAN then relaxed its atoms once more. Each site is a random Ge atom of a cell. The film only relaxes about the defect, and isn't melted or annealed with it, so an impurity that was there during growth may be bonded otherwise. Our plane-wave PAW DFT code relaxed each charge at fixed volume and spin, first in r²SCAN (500 eV) from distorted starts and from the neighbouring charges' structures, and then in HSE06 (450 eV) from the best of those, at the k-point (¼, ¼, ¼), with Γ too for the band edges. Spin–orbit coupling and zero-point motion are left out. Charged cells have Kumagai and Oba's correction, and vertical levels that of Gake et al., both in our own code, with the film's dielectric constants from perturbation theory in r²SCAN, at Γ in one to three of its cells.", "known_error": "In our tests, mostly on vacancies, H and main-group guests in oxides and nitrides, a site's thermodynamic level in HSE06 moved by 0.05 eV in VASP at the same structures (root mean square), by 0.2 in a cell four times as large, and by 0.2 with 60% more starts, which moved a mean of six sites by 0.1. Most hardly moved, and a few by 1 eV or more. Those starts moved HSE06's vertical levels by 0.4 eV, and formation energies in both HSE06 and r²SCAN by 0.2, apart from two sites in Si₃N₄. Where we compared them, HSE06's gaps of such cells lay from about 1.5 eV under measured ones (SiO₂ and AlN) to about 1 over (Nb₂O₅), so whether a level near an edge is in a real film's gap isn't settled.", "check_against_measurements": "In HSE06, eleven vertical levels in amorphous oxides were 0.9 eV from measured absorption, photoemission and detrapping energies (root mean square), which misses our bar of 0.6, though an absorption also has the attraction that these leave out. The error in a change was 1.2 eV, against 2.1 for predicting none. HSE06's thermodynamic levels in two silicate glasses failed against redox potentials in melts: under 80% of pairs were in order, and changes were worse than predicting none. A melt compensates each charge and these cells don't, and the errors follow the defect's charge, by about 1 eV for each unit.", "definitions": "A level is the Fermi level at which two relaxed charges are equal in energy, whatever barrier lies between them. A vertical level keeps the atoms of its first charge, and has no attraction between electron and hole. Each method's edges are its own highest filled and lowest empty levels of the same cell with nothing added. They can be tail states, and they and the film's own traps can lie on the miscoordinated atoms that a fast quench leaves. U is the level at which a charge gains an electron less that at which it loses one. It is given only at sites where every carrier is on or beside the defect, and the spin on the Cu changes in both steps with no bond between anions made or broken, so its mean needn't be the difference of the mean levels. A carrier counts as spread if under about half of it lies in a sphere of 15 atoms' volume. So small a cell can't hold a shallow, hydrogen-like state. A state with no unpaired electron is spin-restricted. Each method has its own state of each charge, which is the lowest that it found, except that one with a spread carrier has to be 0.7 eV lower to count, and one with a carrier trapped elsewhere 0.5 eV. Charges that weren't tried can be lower, as the film itself can trap further carriers. A bond is any contact within 0.45 Å of the covalent radii's sum that no third atom bridges at over 80°. Formation energies have the Fermi level at the method's own valence edge, and exchange atoms with fcc Cu and Ge. They leave out what the glass itself gained, where undoing the defect shows a gain. If the Cu held all the change, its formal valence would be the charge plus 4. An atom's spin or share is that in its Voronoi cell.", "charges_tried": ["0", "−1", "−2"], "charges_left_out_as_too_large_for_the_cell": ["−3"], "site": "4 of 6", "place_angstrom": [5.13, 2.55, 4.39], "bonds_of_the_Ge_that_was_there_in_r2scan": "O at 1.74, O at 1.75, O at 1.75, O at 1.75 Å", "the_host_cells_atoms_by_number_of_bonds_in_r2scan": {"Ge": {"4": 35, "5": 1}, "O": {"2": 71, "3": 1}}, "structure_before_relaxing_made_from_the_r2scan_host": {"lattice_angstrom": [[11.869, 0.055, -0.05], [0.055, 12.059, -0.165], [-0.05, -0.165, 12.231]], "positions_angstrom": {"Ge1": [2.55, 2.88, 2.69], "Ge2": [0.16, 8.13, 9.55], "Ge3": [2.22, 9.86, 6.77], "Ge4": [2.23, 8.12, 4.3], "Ge5": [9.19, 2.96, 6.04], "Ge6": [11.21, 7.44, 3.66], "Ge7": [11.16, 3.97, 8.07], "Ge8": [5.9, 1.23, 11.0], "Ge9": [8.82, 8.25, 9.52], "Ge10": [4.68, 5.85, 8.45], "Ge11": [6.89, 10.37, 10.67], "Ge12": [6.5, 4.24, 6.69], "Ge13": [1.86, 4.73, -0.04], "Ge14": [11.54, 9.73, 1.49], "Ge15": [11.7, 7.22, 0.14], "Ge16": [7.9, 3.45, 0.23], "Ge17": [6.11, 8.48, 0.77], "Ge18": [2.1, 11.96, 1.6], "Ge19": [2.7, 9.53, 9.87], "Ge20": [6.92, 7.27, 6.94], "Ge21": [1.34, 5.29, 4.46], "Ge22": [8.05, 2.07, 3.3], "Ge23": [4.08, 11.91, 5.46], "Ge24": [1.48, 6.04, 7.77], "Ge25": [4.33, 10.14, 2.8], "Ge26": [8.66, 8.74, 4.87], "Ge27": [9.0, 0.45, 7.82], "Ge28": [9.6, 11.22, 3.54], "Ge29": [2.97, 0.39, 11.22], "Ge30": [4.07, 6.73, 11.26], "Ge31": [6.05, 11.85, 8.08], "Ge32": [10.84, 10.35, 6.32], "Ge33": [8.56, 6.64, -0.04], "Ge34": [0.94, 2.29, 9.94], "Ge35": [9.85, 2.2, 10.27], "O36": [4.37, 1.22, 11.84], "O37": [3.28, 5.21, 11.53], "O38": [9.49, 7.68, 3.72], "O39": [2.87, 8.48, 5.87], "O40": [5.21, 7.05, 7.27], "O41": [9.08, 0.69, 3.06], "O42": [11.48, 9.03, -0.09], "O43": [8.48, 9.67, 10.5], "O44": [2.34, 1.27, 9.86], "O45": [1.59, 5.37, 6.18], "O46": [4.82, 11.51, 6.96], "O47": [8.25, 10.3, 4.19], "O48": [10.06, 11.11, 7.69], "O49": [2.01, 1.22, 2.9], "O50": [0.86, 10.82, 2.06], "O51": [10.17, 6.46, 0.57], "O52": [7.54, 5.65, 6.63], "O53": [7.71, 5.16, 0.26], "O54": [5.86, 9.32, 11.59], "O55": [7.14, 8.13, 5.43], "O56": [6.97, 11.96, 11.39], "O57": [2.97, 5.57, 8.55], "O58": [11.41, 1.43, 10.43], "O59": [11.81, 8.03, 2.08], "O60": [10.42, 8.44, 8.9], "O61": [5.25, 6.39, 10.01], "O62": [7.65, 2.96, 6.9], "O63": [6.16, 10.44, 9.09], "O64": [4.88, 11.04, 4.17], "O65": [0.99, 5.97, 0.82], "O66": [6.55, 1.58, 4.04], "O67": [5.6, 1.16, 9.27], "O68": [3.53, 10.83, 10.68], "O69": [0.2, 6.82, 10.7], "O70": [10.42, 4.11, 6.49], "O71": [7.63, 2.86, 1.83], "O72": [0.49, 8.37, 4.62], "O73": [2.22, 3.44, 1.09], "O74": [8.57, 6.8, 10.47], "O75": [0.52, 10.03, 7.06], "O76": [4.27, 3.02, 2.95], "O77": [3.05, 8.03, 10.7], "O78": [5.58, 4.02, 5.22], "O79": [4.06, 1.57, 5.38], "O80": [1.22, 7.71, 8.17], "O81": [4.9, 7.24, 0.55], "O82": [5.77, 9.34, 2.24], "O83": [9.91, 8.88, 6.08], "O84": [9.36, 2.65, 11.87], "O85": [0.59, 2.75, 8.27], "O86": [3.69, 11.22, 1.59], "O87": [1.74, 0.5, 0.17], "O88": [1.66, 3.67, 3.96], "O89": [2.48, 11.26, 5.71], "O90": [5.43, 4.32, 8.06], "O91": [10.85, 11.23, 4.78], "O92": [9.81, 1.43, 6.62], "O93": [7.74, 8.15, 8.17], "O94": [8.78, 1.07, 9.45], "O95": [2.99, 9.04, 3.05], "O96": [2.46, 6.46, 3.79], "O97": [8.94, 3.17, 4.34], "O98": [7.73, 7.87, 0.89], "O99": [10.05, 10.32, 2.1], "O100": [0.96, 9.63, 10.01], "O101": [9.92, 3.64, 9.26], "O102": [11.85, 5.51, 8.38], "O103": [7.47, 12.08, 7.09], "O104": [0.98, 3.76, 10.89], "O105": [3.17, 9.77, 8.22], "O106": [11.57, 5.76, 3.92], "O107": [6.6, 2.77, 11.36], "Cu108": [5.13, 2.55, 4.39]}}, "gap_in_hse06_ev": 5.14, "gap_in_r2scan_ev": 3.87, "levels": [{"charges": "0/−1", "above_valence_edge_in_hse06_ev": 1.76, "below_conduction_edge_in_hse06_ev": 3.37, "above_valence_edge_in_r2scan_ev": 1.03, "notes_on_hse06": ["Here the spin changes on the atoms beside the Cu, and hardly on the Cu itself."]}, {"charges": "−1/−2", "above_valence_edge_in_hse06_ev": 3.67, "below_conduction_edge_in_hse06_ev": 1.47, "above_valence_edge_in_r2scan_ev": 3.33}], "vertical_levels": [{"from_charge": "0", "to_charge": "−1", "above_valence_edge_in_hse06_ev": 3.32, "below_conduction_edge_in_hse06_ev": 1.82}, {"from_charge": "−1", "to_charge": "0", "above_valence_edge_in_hse06_ev": 0.63, "below_conduction_edge_in_hse06_ev": 4.5}, {"from_charge": "−1", "to_charge": "−2", "above_valence_edge_in_hse06_ev": 5.01, "below_conduction_edge_in_hse06_ev": 0.13}, {"from_charge": "−2", "to_charge": "−1", "above_valence_edge_in_hse06_ev": 2.39, "below_conduction_edge_in_hse06_ev": 2.75}], "states_in_hse06": [{"charge": "0", "unpaired_electrons": 1, "carriers": "on or beside the defect", "lowest_of_the_charges_tried_at_fermi_levels": "below 1.76 eV", "formation_energy_in_r2scan_ev": 6.32, "bonds_of_the_added_Cu": "O at 1.76, O at 1.78, O at 1.81, O at 1.84 Å", "atoms_with_most_spin": [{"atom": "O76", "spin": 0.56, "from_the_added_atom_angstrom": 1.8, "bonds": "Ge at 1.80, Cu at 1.84 Å"}, {"atom": "O79", "spin": 0.43, "from_the_added_atom_angstrom": 1.8, "bonds": "Ge at 1.78, Cu at 1.81 Å"}], "other_minima": [{"uncorrected_energy_over_this_in_hse06_ev": 0.33, "unpaired_electrons": 3}, {"uncorrected_energy_over_this_in_hse06_ev": 0.43, "unpaired_electrons": 3}], "unpaired_electrons_tried_in_either_method": [1, 3], "starts": {"HSE06": 6, "r²SCAN": 18}, "largest_force_ev_per_angstrom": 0.019, "relaxed_positions_of_atoms_that_moved_over_0.15_angstrom": {"Ge1": [2.23, 2.93, 3.01], "Ge5": [9.32, 3.04, 6.15], "Ge6": [11.01, 7.59, 3.73], "Ge7": [11.21, 3.94, 8.3], "Ge10": [4.69, 5.79, 8.26], "Ge11": [6.84, 10.39, 10.51], "Ge12": [6.61, 4.37, 6.32], "Ge13": [1.95, 4.7, 0.2], "Ge17": [6.1, 8.45, 0.6], "Ge18": [2.06, 11.93, 1.78], "Ge19": [2.77, 9.47, 9.76], "Ge20": [6.87, 7.41, 6.86], "Ge21": [0.95, 5.29, 4.58], "Ge22": [8.15, 2.22, 3.44], "Ge23": [4.18, 11.8, 5.3], "Ge25": [4.34, 9.96, 2.86], "Ge26": [8.54, 8.96, 4.82], "Ge28": [9.61, 11.38, 3.49], "Ge29": [2.97, 0.22, 11.33], "Ge30": [4.12, 6.58, 11.08], "Ge31": [6.0, 12.11, 8.06], "Ge34": [0.94, 2.18, 10.2], "Ge35": [9.84, 2.14, 10.44], "O36": [4.34, 1.07, 11.95], "O38": [9.31, 7.91, 3.64], "O41": [9.14, 0.85, 2.99], "O43": [8.45, 9.75, 10.32], "O44": [2.3, 1.13, 10.01], "O45": [1.41, 5.24, 6.24], "O46": [4.79, 12.26, 6.83], "O47": [8.23, 10.53, 4.14], "O49": [1.69, 1.28, 2.9], "O50": [0.94, 10.67, 2.21], "O52": [7.52, 5.86, 6.39], "O54": [5.88, 9.23, 11.38], "O55": [7.02, 8.41, 5.44], "O58": [11.37, 1.34, 10.62], "O59": [11.66, 8.01, 2.12], "O61": [5.28, 6.05, 9.89], "O62": [7.76, 3.2, 6.9], "O63": [6.05, 10.6, 8.95], "O64": [4.96, 10.51, 4.4], "O66": [6.78, 1.6, 4.34], "O67": [5.6, 1.3, 9.38], "O70": [10.55, 4.14, 6.7], "O71": [7.64, 3.1, 2.04], "O72": [0.4, 8.52, 4.55], "O73": [2.63, 3.7, 1.5], "O76": [3.54, 3.09, 4.24], "O77": [3.23, 7.9, 10.36], "O78": [6.06, 4.07, 4.69], "O79": [4.18, 1.06, 4.27], "O81": [4.93, 7.18, 0.36], "O82": [5.73, 9.31, 2.06], "O83": [9.87, 9.0, 5.96], "O84": [9.27, 2.54, 12.02], "O85": [0.64, 2.72, 8.56], "O86": [3.67, 11.28, 1.94], "O87": [1.76, 0.33, 0.3], "O88": [0.94, 3.73, 3.84], "O90": [5.33, 4.36, 7.5], "O91": [10.81, 11.39, 4.77], "O92": [9.88, 1.52, 6.81], "O95": [3.05, 8.78, 3.0], "O96": [2.13, 6.37, 3.86], "O97": [9.21, 3.2, 4.43], "O101": [9.97, 3.61, 9.48], "O102": [11.95, 5.46, 8.61], "O103": [7.47, 12.24, 7.14], "O104": [1.02, 3.47, 11.37], "O105": [3.17, 9.9, 8.11], "O106": [11.21, 5.96, 4.23], "O107": [6.49, 2.72, 11.64]}}, {"charge": "−1", "unpaired_electrons": 0, "carriers": "on or beside the defect", "lowest_of_the_charges_tried_at_fermi_levels": "above 1.76 eV and below 3.67 eV", "formation_energy_in_r2scan_ev": 7.36, "correction_included_in_hse06_ev": 0.3, "bonds_of_the_added_Cu": "O at 1.80, O at 1.80, O at 1.81, O at 1.82 Å", "other_minima": [{"uncorrected_energy_over_this_in_hse06_ev": 0.2, "unpaired_electrons": 2}], "unpaired_electrons_tried_in_either_method": [0, 2], "starts": {"HSE06": 2, "r²SCAN": 15}, "largest_force_ev_per_angstrom": 0.008, "relaxed_positions_of_atoms_that_moved_over_0.15_angstrom": {"Ge1": [2.37, 2.98, 2.98], "Ge5": [9.28, 3.02, 6.18], "Ge6": [11.05, 7.57, 3.73], "Ge7": [11.19, 3.91, 8.29], "Ge10": [4.68, 5.79, 8.23], "Ge12": [6.59, 4.34, 6.31], "Ge13": [1.9, 4.71, 0.13], "Ge16": [7.87, 3.42, 0.41], "Ge17": [6.07, 8.41, 0.61], "Ge18": [2.12, 11.96, 1.83], "Ge21": [1.0, 5.26, 4.54], "Ge22": [8.04, 2.17, 3.51], "Ge23": [4.23, 11.84, 5.26], "Ge25": [4.36, 9.95, 2.9], "Ge26": [8.56, 8.94, 4.83], "Ge28": [9.6, 11.38, 3.5], "Ge29": [2.97, 0.23, 11.35], "Ge30": [4.09, 6.58, 11.06], "Ge31": [6.02, 12.06, 8.07], "Ge34": [0.92, 2.19, 10.18], "Ge35": [9.85, 2.12, 10.47], "O36": [4.37, 1.05, 11.96], "O37": [3.17, 5.17, 11.42], "O38": [9.35, 7.88, 3.66], "O42": [11.68, 9.09, -0.02], "O44": [2.31, 1.18, 10.05], "O45": [1.4, 5.21, 6.22], "O46": [4.8, 12.14, 6.87], "O47": [8.23, 10.49, 4.13], "O49": [1.77, 1.33, 2.9], "O50": [0.97, 10.73, 2.27], "O52": [7.54, 5.82, 6.47], "O54": [5.86, 9.23, 11.42], "O55": [7.06, 8.36, 5.44], "O58": [11.39, 1.33, 10.65], "O61": [5.26, 6.08, 9.85], "O62": [7.72, 3.17, 6.95], "O63": [6.07, 10.57, 8.99], "O64": [4.98, 10.47, 4.43], "O66": [6.68, 1.56, 4.39], "O67": [5.63, 1.27, 9.39], "O70": [10.49, 4.14, 6.71], "O71": [7.6, 3.04, 2.07], "O72": [0.41, 8.52, 4.57], "O73": [2.48, 3.59, 1.33], "O76": [3.74, 3.54, 3.87], "O77": [3.18, 7.92, 10.39], "O78": [6.12, 4.08, 4.67], "O79": [4.1, 1.11, 4.36], "O81": [4.91, 7.15, 0.34], "O82": [5.73, 9.26, 2.08], "O83": [9.88, 9.01, 5.99], "O84": [9.29, 2.52, 12.06], "O85": [0.59, 2.65, 8.52], "O86": [3.72, 11.27, 1.93], "O87": [1.78, 0.3, 0.32], "O88": [0.99, 3.72, 3.78], "O89": [2.6, 11.24, 5.59], "O90": [5.3, 4.35, 7.49], "O91": [10.79, 11.4, 4.79], "O92": [9.88, 1.53, 6.86], "O94": [8.81, 1.03, 9.59], "O95": [3.04, 8.8, 3.0], "O96": [2.14, 6.39, 3.84], "O97": [9.15, 3.14, 4.46], "O99": [10.12, 10.47, 2.09], "O101": [9.97, 3.58, 9.5], "O102": [11.96, 5.41, 8.62], "O104": [0.93, 3.59, 11.21], "O106": [11.25, 5.93, 4.2], "O107": [6.53, 2.7, 11.63]}}, {"charge": "−2", "unpaired_electrons": 1, "carriers": "on or beside the defect", "lowest_of_the_charges_tried_at_fermi_levels": "above 3.67 eV", "formation_energy_in_r2scan_ev": 10.69, "correction_included_in_hse06_ev": 1.2, "bonds_of_the_added_Cu": "O at 1.90, O at 1.92, O at 1.93, O at 1.95 Å", "atoms_with_most_spin": [{"atom": "Cu108", "spin": 0.78}], "unpaired_electrons_tried_in_either_method": [1], "starts": {"HSE06": 1, "r²SCAN": 13}, "largest_force_ev_per_angstrom": 0.027, "relaxed_positions_of_atoms_that_moved_over_0.15_angstrom": {"Ge1": [2.39, 2.92, 2.79], "Ge7": [11.26, 3.86, 8.13], "Ge8": [5.85, 1.22, 11.15], "Ge12": [6.66, 4.4, 6.45], "Ge18": [2.11, 11.91, 1.81], "Ge21": [1.14, 5.22, 4.51], "Ge25": [4.4, 10.04, 2.98], "Ge29": [2.94, 0.2, 11.34], "Ge31": [5.97, 12.04, 8.12], "Ge34": [0.94, 2.19, 10.05], "O36": [4.32, 1.03, 11.97], "O39": [2.74, 8.35, 5.88], "O41": [9.19, 0.76, 2.94], "O42": [11.65, 9.03, -0.04], "O44": [2.3, 1.13, 10.01], "O46": [4.66, 11.89, 7.06], "O49": [1.75, 1.26, 2.89], "O50": [1.0, 10.63, 2.24], "O52": [7.66, 5.85, 6.76], "O55": [7.1, 8.27, 5.44], "O58": [11.4, 1.41, 10.62], "O61": [5.27, 6.22, 9.99], "O62": [7.83, 3.18, 6.93], "O63": [6.12, 10.59, 9.1], "O64": [4.95, 10.64, 4.49], "O66": [6.77, 1.55, 4.26], "O67": [5.62, 1.28, 9.42], "O70": [10.6, 4.05, 6.54], "O71": [7.78, 3.06, 2.0], "O72": [0.44, 8.49, 4.53], "O73": [1.96, 3.35, 1.11], "O76": [3.94, 3.47, 3.1], "O77": [3.07, 7.89, 10.57], "O78": [6.04, 4.31, 4.89], "O79": [3.91, 1.35, 4.83], "O85": [0.6, 2.55, 8.37], "O86": [3.73, 11.28, 1.94], "O87": [1.74, 0.2, 0.3], "O88": [1.16, 3.65, 3.86], "O90": [5.48, 4.37, 7.78], "O93": [7.69, 8.36, 8.16], "O95": [3.12, 8.84, 3.06], "O96": [2.2, 6.39, 3.75], "O97": [9.23, 3.11, 4.35], "O102": [12.01, 5.36, 8.48], "O103": [7.41, 12.21, 7.16], "O106": [11.36, 5.87, 4.2], "O107": [6.45, 2.75, 11.65], "Cu108": [5.2, 2.67, 4.27]}}]}